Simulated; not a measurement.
{"formula": "Sr2Ag2Ge", "space_group": "C2/m", "property": "electric field gradients and quadrupole couplings", "method": {"name": "r²SCAN", "program": "dft", "known_error": "In our tests on 74 crystals, 83 quadrupole couplings of various elements lay typically 10% from the measured ones, and within 25% four times in five, though small ones can be far off."}, "notes": ["The gradients are for atoms at rest. Vzz is the tensor's principal value of largest size. A coupling is the size of eQVzz/h, for the isotope's tabulated quadrupole moment Q (Stone, IAEA, INDC(NDS)-0833, 2021). A site's number counts its element's sites in the structure's order."], "caution": "Some of these results are doubtful; see the notes after them.", "values": {"sites": {"Sr1": {"Vzz_1e21_V_per_m2": 4.06, "asymmetry": 0.09, "isotope": "87Sr", "quadrupole_coupling_size_MHz": 30.0, "highest_NQR_line_MHz": 4.99}, "Sr2": {"Vzz_1e21_V_per_m2": -4.02, "asymmetry": 0.21, "isotope": "87Sr", "quadrupole_coupling_size_MHz": 29.7, "highest_NQR_line_MHz": 4.93}, "Ag1": {"Vzz_1e21_V_per_m2": 14.7, "asymmetry": 0.77}, "Ag2": {"Vzz_1e21_V_per_m2": -12.5, "asymmetry": 0.57}, "Ge": {"Vzz_1e21_V_per_m2": 5.51, "asymmetry": 0.99, "isotope": "73Ge", "quadrupole_coupling_size_MHz": 26.1, "highest_NQR_line_MHz": 3.99}}}, "structure": {"cell": {"a": 11.501, "b": 4.539, "c": 12.114, "beta": 114.93}, "sites": [["Sr", "4i", 0.0939, 0, 0.387], ["Sr", "4i", 0.3038, 0, 0.8701], ["Ag", "4i", 0.0401, 0, 0.9075], ["Ag", "4i", 0.3893, 0, 0.3841], ["Ge", "4i", 0.4318, 0, 0.18]], "relaxed_in": "r²SCAN", "starting_structure": "a calculated one from the Alexandria database"}, "ground_state": {"method": "r²SCAN", "program": "dft", "energy_above_hull_meV_per_atom": 79, "magnetic_order": "none"}, "notes_on_the_results": {"notes": ["By Löwdin's projections, Ge's p orbital along the axis of Vzz holds 1.07 electrons, and the two across it 1.18 each on average. These counts move charge from anions to cations, so they compare only between sites with like neighbours, and to about 0.03 electron. In our tests an imbalance of under 0.2 electron followed the gradient poorly.", "At Sr1, Sr2, Ag1 and Ag2, a coarser mesh of k-points may change the gradient by up to a quarter, or by 0.04 × 10²¹ V/m² where it is small.", "Where the asymmetry is near 1, Vzz's sign and axis say little."]}, "run_times": {"this_property": ["r²SCAN single point with electric field gradients, 2 runs (10 atoms): 46 s (735 k-points) and 53 s (1,512 k-points) on 16 vCPUs (Intel Xeon).", "r²SCAN single point (10 atoms, 384 k-points): 22 s on 16 vCPUs (Intel Xeon).", "Together these used 32 vCPU-minutes."]}}